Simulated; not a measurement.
{"formula": "FrAlF4·2H2O", "space_group": "C2/c", "property": "relaxed structure and formation energy", "method": {"name": "r²SCAN", "program": "dft", "known_error": "On oxides and halides in our tests, it missed measured formation enthalpies by 0.07 eV per atom and volumes by 1% on average."}, "notes": ["The values with spin–orbit coupling rest on a further run, with no atom moved. All the others leave it out.", "The hull is built from a list of measured and predicted phases of these elements, in the same method. Most of those were relaxed by a learned potential and then loosely by DFT, which in a few left the potential's cell as it was.", "The formation energy leaves out zero-point energy, which matters with so much hydrogen.", "A label such as H1 counts that element's sites, in the structure's order.", "Our list of phases has no other structure of this formula, so none was compared.", "Nearly all the compounds of Fr from which the hull is built are copies of like elements' compounds, so a missing competing phase is likelier than usual.", "Francium has no stable isotope, so this crystal is radioactive.", "The gap in r²SCAN is typically 20 to 30% too narrow, by our tests."], "values": {"formation_energy_eV_per_atom": -2.34, "energy_above_hull_meV_per_atom": 0, "band_gap_eV": 6.98, "gap_is_direct": false, "least_direct_gap_eV": 7.03, "density_g_per_cm3": 4.14, "volume_Å3_per_atom": 12.11, "magnetic_order": "none", "formation_energy_with_spin_orbit_eV_per_atom": -2.34, "band_gap_with_spin_orbit_eV": 6.92, "least_direct_gap_with_spin_orbit_eV": 7.02, "dimensions_of_bonding": 3, "is_polar": false, "nearest_neighbours_Å": {"O–H": 0.99, "H–F": 1.58, "Al–F": 1.79, "Fr–F": 3.09}, "neighbours": {"Fr": "8 F at 3.09 to 3.25 Å and 2 O at 3.39 Å [2 more O at 3.89 Å]", "Al": "4 F (2 at 1.79 and 2 at 1.81 Å) and 2 O at 1.93 Å [AlF₄O₂ octahedron]", "O": "2 H at 0.99 Å (110° apart), 1 Al at 1.93 Å and 1 Fr at 3.39 Å", "H1 and H2": "1 O at 0.99 Å, facing 1 F at 1.58 to 1.60 Å (O–H···F 174 to 176°)", "F1 and F2": "1 H at 1.58 to 1.60 Å (bonded to another atom), 1 Al at 1.79 to 1.81 Å and 2 Fr at 3.09 to 3.25 Å"}, "lowest_mixture_of_other_formulas": [{"formula": "H2O", "space_group": "Cmc2_1", "share_of_atoms": 0.5, "formation_energy_eV_per_atom": -1.045, "structure_is_from": "the Materials Project"}, {"formula": "FrAlF4", "space_group": "Pnma", "share_of_atoms": 0.5, "formation_energy_eV_per_atom": -3.622, "structure_is_by_analogy": true}], "energy_above_that_mixture_meV_per_atom": -7}, "structure": {"cell": {"a": 11.437, "b": 6.852, "c": 8.857, "beta": 123.1}, "sites": [["Fr", "4e", 0, 0.2277, 0.25], ["Al", "4c", 0.25, 0.25, 0], ["O", "8f", 0.1449, 0.3391, 0.753], ["H", "8f", 0.0567, 0.2729, 0.6645], ["H", "8f", 0.1827, 0.4075, 0.6901], ["F", "8f", 0.0904, 0.1686, 0.9709], ["F", "8f", 0.2274, 0.4875, 0.0701]], "relaxed_in": "r²SCAN", "before_relaxation": {"source": "a guess, made by putting other elements into another crystal's structure, with its cell estimated from like compounds, by learned potentials and a fit to DFT's volumes", "space_group": "C2/c", "cell": {"a": 11.462, "b": 6.784, "c": 8.983, "beta": 123.28}, "sites": [["Fr", "4e", 0, 0.2213, 0.25], ["Al", "4c", 0.25, 0.25, 0], ["O", "8f", 0.1428, 0.3531, 0.7577], ["H", "8f", 0.0564, 0.2816, 0.6677], ["H", "8f", 0.1845, 0.4145, 0.6964], ["F", "8f", 0.089, 0.1714, 0.9718], ["F", "8f", 0.2333, 0.4898, 0.0787]]}}, "notes_on_the_results": {"notes": ["DFT reaches this structure both by itself and after a learned potential has taken the relaxation's first steps. No distortion of lower symmetry was looked for, except any that an order of spins or orbitals brings, so the crystal may be unstable against one.", "The formation energy is relative to bcc Fr (a calculated form, as the solid has never been made), fcc Al, O₂ molecules, H₂ molecules and F₂ molecules.", "The relaxed crystal is itself among the listed phases, one built by analogy with a form of CsAlO₂H₄F₄.", "No moments survive from a start with parallel spins.", "The band gap is indirect, from the zone-boundary point k = (1, 0, 0) to Γ. The least direct gap lies at Γ. Here k is in the reciprocal axes of the conventional cell."]}, "run_times": {"relaxation_and_ground_state": ["The learned potential PET-MAD, first guess at the structure, which DFT may not use (24 atoms): 13 s on 4 vCPUs (Intel Xeon).", "r²SCAN single point, 3 runs (24 atoms): from 16 s (24 k-points) to 1.9 min (36 k-points, spin-polarised) on 4 vCPUs (Intel Xeon), summing to 3.8 min.", "r²SCAN single point (24 atoms, 144 k-points): 10 s on 16 vCPUs (AMD EPYC).", "r²SCAN relaxation, 2 runs (24 atoms): 16 s (24 k-points, 5 steps) and 24 s (36 k-points, 8 steps) on 16 vCPUs (AMD EPYC).", "r²SCAN single point with band energies (24 atoms, 36 k-points, bands at 79 k-points): 10 s on 16 vCPUs (AMD EPYC).", "r²SCAN single point with band energies (24 atoms, 36 k-points, bands at 10 k-points): 33 s on 4 vCPUs (Intel Xeon).", "r²SCAN+SOC single point with band energies (24 atoms, 24 k-points, bands at 12 k-points): 42 s on 16 vCPUs (Intel Xeon).", "Together these used 45 vCPU-minutes."]}}